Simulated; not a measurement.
{"formula": "PbAu2S4", "space_group": "I4_1/a", "property": "Mössbauer parameters", "of": {"nucleus": "197Au"}, "method": {"name": "r²SCAN", "program": "dft", "known_error": "Those of linear gold(I) were 11 to 38% too small, and those of square-planar gold(III) up to 1.9 mm/s off, most of all where the measured one is near zero."}, "notes": ["Spin–orbit coupling is left out, which can move the gradients at and beside Pb and Au. In our tests it moved some heavy elements' by next to nothing, and Bi's in Bi₂Se₃ by over half.", "The remaining notes are on the crystal's structure and ground state.", "Without spin–orbit coupling, the gap in r²SCAN of a compound of Pb, Bi or Po can be far wider than the real one, as it is in PbTe and Bi₂Te₃."], "structure": {"origin_choice": 2, "cell": {"a": 7.188, "c": 12.123}, "sites": [["Pb", "4a", 0, 0.25, 0.125], ["Au", "8d", 0, 0, 0.5], ["S", "16f", 0.1444, 0.0339, 0.3248]], "relaxed_in": "r²SCAN", "starting_structure": "a guess, made by putting other elements into another crystal's structure, and relaxing or resizing it with learned potentials"}, "values": {"sites": {"Au": {"isomer_shift_mm_per_s": null, "quadrupole_splitting_mm_per_s": 2.56, "Vzz_1e21_V_per_m2": 23.8, "asymmetry": 0.27, "Vzz_axis": "at right angles to c"}}}, "ground_state": {"method": "r²SCAN", "program": "dft", "energy_above_hull_meV_per_atom": 12, "magnetic_order": "none"}, "notes_on_the_results": {"notes": ["The parameters are for atoms at rest. Velocities are for the γ ray of 77.3 keV. The splitting has the sign of eQVzz, for the ground level's tabulated quadrupole moment Q of +547 mb (Stone, IAEA, INDC(NDS)-0833, 2021).", "At Au the isomer shift comes out as +2.07 mm/s.", "By Löwdin's projections in the DFT code, Au's d orbitals hold 9.36 electrons, and dxy + dx²−y² − (dxz + dyz)/2 − dz² is −0.44, with z along the axis of Vzz. These counts move charge from anions to cations, so they compare only between sites with like neighbours, and to about 0.03 electron. A positive imbalance makes Vzz more positive, but uneven p orbitals, which aren't counted, often outweigh it.", "The isomer shift is against a source in Pt, from the density at the nucleus by a straight line that is fitted to the measured shifts of 12 sites. It misses those by nearly a fifth of their range, so the shift isn't given as a value."]}, "run_times": {"this_property": ["r²SCAN single point with electric field gradients (14 atoms, 128 k-points): 40 s on 4 vCPUs (Intel Xeon).", "r²SCAN single point (14 atoms, 128 k-points): 34 s on 4 vCPUs (Intel Xeon).", "Together these used 4.9 vCPU-minutes."]}}